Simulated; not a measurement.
{"formula": "YbIrSi", "space_group": "Pnma", "property": "Mössbauer parameters", "of": {"nucleus": "193Ir"}, "method": {"name": "r²SCAN", "program": "dft", "known_error": "These runs use the DFT code's usual PAW data, as the ground state did."}, "notes": ["The hyperfine field rests on the calculated magnetic order, leaves out its orbital and dipolar parts, which can be as large, and isn't given as a value. It has hardly been tested at this nucleus, and may be several times off.", "Spin–orbit coupling is left out, which can move the gradients at and beside Yb and Ir. In our tests it moved some heavy elements' by next to nothing, and Bi's in Bi₂Se₃ by over half.", "The gradients are those of the magnetic state, whose order, uneven filling of the orbitals or slight distortion can give a site a gradient or an asymmetry that the structure's symmetry forbids.", "Where the asymmetry is near 1, the signs and Vzz's axis say little.", "The remaining notes are on the crystal's structure and ground state.", "r²SCAN binds trivalent Yb too weakly, by about 0.6 eV for each Yb atom beyond its usual error, and divalent YbCl₂ by 0.4, in our tests against measurement. It also puts Yb's filled 4f levels too high, which narrows the gap of a compound of divalent Yb or closes it."], "caution": "The crystal's structure or ground state is in some doubt; see the notes after the results.", "values": {"sites": {"Ir": {"isomer_shift_mm_per_s": 0.52, "quadrupole_splitting_mm_per_s": -1.5, "Vzz_1e21_V_per_m2": -8.75, "asymmetry": 0.84, "Vzz_axis": "along c", "contact_hyperfine_field_T": null}}}, "structure": {"cell": {"a": 6.93, "b": 4.216, "c": 7.165}, "sites": [["Yb", "4c", 0.0009, 0.25, 0.1798], ["Ir", "4c", 0.1539, 0.25, 0.5674], ["Si", "4c", 0.3036, 0.25, 0.888]], "relaxed_in": "r²SCAN", "starting_structure": "a measured one from the Crystallography Open Database"}, "ground_state": {"method": "r²SCAN", "program": "dft", "energy_above_hull_meV_per_atom": 0, "magnetic_order": "antiferromagnetic", "kind_of_order_is_decided_in_this_method": false}, "notes_on_the_results": {"notes": ["The parameters are for atoms at rest. Velocities are for the γ ray of 73 keV. The splitting has the sign of eQVzz, for the ground level's tabulated quadrupole moment Q of +751 mb (Stone, IAEA, INDC(NDS)-0833, 2021).", "At Ir the calculation gives a contact hyperfine field of size 2.1 T.", "By Löwdin's projections in the DFT code, Ir's d orbitals hold 8.07 electrons, and dxy + dx²−y² − (dxz + dyz)/2 − dz² is −0.11, with z along the axis of Vzz. These counts move charge from anions to cations, so they compare only between sites with like neighbours, and to about 0.03 electron. A positive imbalance makes Vzz more positive, but uneven p orbitals, which aren't counted, often outweigh it.", "The isomer shift is against Ir metal, from the density at the nucleus by a straight line that is fitted to the measured shifts of 7 sites. So few sites make the known error itself unsure, and five of them are complex ions, which we calculated in salts of our own choice.", "The remaining notes are on the crystal's structure and ground state.", "The magnetic order is undecided, since the lowest states are too close to rank with confidence. DFT often gives a metal weak moments that the real one lacks, so this one's may not be real.", "Spin–orbit coupling takes the ground state's density of states at the Fermi level from 1.54 to 2.13 per eV per atom. So large a change may come from a sharp peak, and is then unreliable.", "Spin–orbit coupling takes the ground state's largest spin moment from 0.38 to 0.26 μB."]}, "run_times": {"this_property": ["r²SCAN single point with electric field gradients (24 atoms, 490 k-points, spin-polarised): 9.9 min on 16 vCPUs (Intel Xeon).", "r²SCAN single point with electric field gradients on a coarser k-mesh as a check (24 atoms, 200 k-points, spin-polarised): 4.4 min on 16 vCPUs (Intel Xeon).", "r²SCAN single point (24 atoms, 216 k-points, spin-polarised): 5.3 min on 16 vCPUs (AMD EPYC).", "Together these used 5.2 vCPU-hours."]}}